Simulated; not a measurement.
{"formula": "CaAu2Si2", "space_group": "P4/nmm", "property": "relaxed structure and formation energy", "method": {"name": "r²SCAN", "program": "our DFT code", "known_error": "On alloys and other crystals with few anions or none in our tests, it missed measured formation enthalpies by 0.05 eV per atom and volumes by 1.5% on average. Its competing phases and elements may have used any of our builds. Put on one zero, their energies agreed within 0.13 meV per atom in nine of ten, but about one magnetic run in fifty ended in another state."}, "notes": ["A learned potential took the relaxation's first steps, and DFT finished it. No distortion of lower symmetry was looked for, except any that an order of spins or orbitals brings, so the crystal may be unstable against one.", "The values with spin–orbit coupling rest on a further run, with no atom moved. All the others leave it out. In our tests on six compounds, our DFT code and VASP differed by 0.01 eV per atom on average in the coupling's effect on the formation energy.", "The hull is built from a list of measured and predicted phases of these elements, in the same method. Most of those were relaxed by a learned potential and then loosely by DFT, which in a few left the potential's cell as it was.", "In our tests the cohesive energies of 22 transition metals missed by 0.4 eV per atom on average, and a compound carries its elements' errors in proportion.", "The states at the Fermi level are averaged over about 0.1 eV.", "A label such as Au1 counts that element's sites, in the structure's order.", "The formation energy is relative to fcc Ca, fcc Au and diamond Si."], "values": {"formation_energy_eV_per_atom": -0.468, "energy_above_hull_meV_per_atom": 42, "cohesive_energy_eV_per_atom": 4.12, "band_gap_eV": 0.0, "states_at_fermi_level_per_eV_per_atom": 0.33, "unenhanced_sommerfeld_coefficient_mJ_per_K2_per_mol_of_atoms": 0.77, "density_g_per_cm3": 8.58, "volume_Å3_per_atom": 18.98, "magnetic_order": "none", "formation_energy_with_spin_orbit_eV_per_atom": -0.501, "band_gap_with_spin_orbit_eV": 0.0, "states_at_fermi_level_with_spin_orbit_per_eV_per_atom": 0.34, "dimensions_of_bonding": 3, "is_polar": false, "nearest_neighbours_Å": {"Au–Si": 2.43, "Ca–Si": 3.23}, "neighbours": {"Ca": "8 Si (4 at 3.23 and 4 at 3.40 Å) and 8 Au (4 at 3.27 and 4 at 3.34 Å) [1 more Si at 3.99 Å]", "Au1": "4 Si at 2.56 Å, 4 Au at 3.01 Å and 4 Ca at 3.34 Å", "Au2": "5 Si (1 at 2.43 and 4 at 2.54 Å) and 4 Ca at 3.27 Å", "Si1": "4 Au at 2.54 Å, 4 Si at 3.01 Å and 4 Ca at 3.40 Å [distorted cuboctahedron]", "Si2": "5 Au (1 at 2.43 and 4 at 2.56 Å) and 4 Ca at 3.23 Å"}, "lowest_mixture_of_other_formulas": [{"formula": "Ca2Au6Si3", "space_group": "P-62m", "share_of_atoms": 0.55, "formation_energy_eV_per_atom": -0.515, "structure_is_from": "Alexandria"}, {"formula": "CaAuSi", "space_group": "Imm2", "share_of_atoms": 0.3, "formation_energy_eV_per_atom": -0.744, "structure_is_from": "OQMD"}, {"formula": "Si", "share_of_atoms": 0.15}], "energy_above_that_mixture_meV_per_atom": 39}, "measured": ["Measured on CaSi2Au2 (I4/mmm): volume 18.70 Å³/atom (diffraction)."], "structure": {"origin_choice": 2, "cell": {"a": 4.26, "c": 10.46}, "sites": [["Ca", "2c", 0.25, 0.25, 0.2462], ["Au", "2a", 0.75, 0.25, 0], ["Au", "2c", 0.25, 0.25, 0.6324], ["Si", "2b", 0.75, 0.25, 0.5], ["Si", "2c", 0.25, 0.25, 0.865]], "relaxed_in": "r²SCAN", "before_relaxation": {"source": "a calculated one from the Alexandria database", "space_group": "P4/nmm", "origin_choice": 2, "cell": {"a": 4.294, "c": 10.563}, "sites": [["Ca", "2c", 0.25, 0.25, 0.2455], ["Au", "2a", 0.75, 0.25, 0], ["Au", "2c", 0.25, 0.25, 0.6326], ["Si", "2b", 0.75, 0.25, 0.5], ["Si", "2c", 0.25, 0.25, 0.8642]]}}, "notes_on_the_results": {"notes": ["The crystal lies 42 meV per atom above another structure of this formula, one from the Materials Project in space group I4/mmm. That structure has a formation energy of −0.510 eV per atom and 18.8 Å³ per atom, and is listed with 5 atoms in its primitive cell. On its own mesh of k-points, that structure's gap is zero in r²SCAN. The Materials Project or the COD lists a sample in that space group.", "No lower state came from starting with parallel spins."]}, "run_times": {"relaxation_and_ground_state": ["The learned potential PET-MAD, first guess at the structure, which DFT may not use (10 atoms): 12 s on 4 vCPUs (AMD EPYC).", "Our DFT code, r²SCAN single point, 5 runs (10 atoms): from 6 s (192 k-points, light settings) to 11 s (486 k-points) on 4 vCPUs (AMD EPYC), summing to 44 s.", "Our DFT code, r²SCAN relaxation (10 atoms, 196 k-points, 5 steps): 15 s on 4 vCPUs (AMD EPYC).", "Our DFT code, r²SCAN relaxation (10 atoms, 486 k-points, 5 steps): 11 s on 16 vCPUs (AMD EPYC).", "Our DFT code, r²SCAN single point with band energies (10 atoms, 256 k-points, bands at 126 k-points): 7 s on 16 vCPUs (AMD EPYC).", "Our DFT code, r²SCAN single point with density of states (10 atoms, 147 k-points, 1,176-point k-mesh for the density of states): 11 s on 4 vCPUs (AMD EPYC).", "Our DFT code, r²SCAN+SOC single point with density of states (10 atoms, 147 k-points, 1,176-point k-mesh for the density of states): 30 s on 16 vCPUs (AMD EPYC).", "Together these used 18 vCPU-minutes."]}}